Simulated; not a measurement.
{"formula": "ScPuF6", "space_group": "Fm-3m", "property": "electric field gradients and quadrupole couplings", "method": {"name": "r²SCAN+U (U = 1 eV on Pu)", "program": "dft", "known_error": "In our tests on 74 crystals, none a known magnet or with a U, 83 quadrupole couplings lay typically 10% from the measured ones, but small ones can be far off, and in four salts with nearly degenerate d orbitals Fe's Mössbauer splittings were mostly 1.6 to 3 times too large."}, "notes": ["The gradients are for atoms at rest. Vzz is the tensor's principal value of largest size. A coupling is the size of eQVzz/h, for the isotope's tabulated quadrupole moment Q (Stone, IAEA, INDC(NDS)-0833, 2021).", "Spin–orbit coupling is left out, which can move the gradients at and beside Pu. In our tests it moved some heavy elements' by next to nothing, and Bi's in Bi₂Se₃ by over half.", "The remaining notes are on the crystal's structure and ground state.", "With spin–orbit coupling a gap in r²SCAN+U is usually too narrow, so it needn't be nearer the real one than the gap without.", "r²SCAN+U can choose the wrong magnetic order, or give one to a crystal that really has none."], "caution": "The crystal's structure or ground state is in some doubt; see the notes after the results.", "values": {"sites": {"Sc": {"Vzz_1e21_V_per_m2": -0.55, "asymmetry": 0.0, "isotope": "45Sc", "quadrupole_coupling_size_MHz": 2.93, "highest_NQR_line_MHz": 0.627}, "Pu": {"Vzz_1e21_V_per_m2": null}, "F": {"Vzz_1e21_V_per_m2": 5.17, "asymmetry": 0.03, "Vzz_axis": "along ⟨100⟩ (towards a neighbouring Sc)"}}}, "structure": {"cell": {"a": 8.63}, "sites": [["Sc", "4a", 0, 0, 0], ["Pu", "4b", 0.5, 0.5, 0.5], ["F", "24e", 0.2338, 0, 0]], "relaxed_in": "r²SCAN+U (U = 1 eV on Pu)", "starting_structure": "a calculated one from the Alexandria database"}, "ground_state": {"method": "r²SCAN+U", "program": "dft", "energy_above_hull_meV_per_atom": 99, "magnetic_order": "ferromagnetic", "kind_of_order_is_decided_in_this_method": false}, "notes_on_the_results": {"notes": ["In 10²¹ V/m², Vzz comes out as +6.6 (asymmetry 0.00) at Pu. That isn't given as a value, since the f shell may be partly filled, and this calculation can't be relied on for which of its orbitals are filled.", "Among the atoms of F, Vzz lies along 3 different directions.", "By Löwdin's projections, F's p orbital along the axis of Vzz holds 1.81 electrons, and the two across it 1.90 each on average. These counts move charge from anions to cations, so they compare only between sites with like neighbours, and to about 0.03 electron. In our tests an imbalance of under 0.2 electron followed the gradient poorly.", "The gradients are those of the magnetic state, whose order, uneven filling of the orbitals or slight distortion can give a site a gradient or an asymmetry that the structure's symmetry forbids. Where it makes a site's atoms differ, the largest is given. Vzz runs from +4.26 to +5.17 at F. An NQR line leaves out the hyperfine field of that order, which would split it.", "The remaining notes are on the crystal's structure and ground state.", "The ground state's moments on plutonium are the spins alone, without the orbital moments that spin–orbit coupling brings. The real moments on plutonium, and their order, may be quite different, or they may vanish.", "The magnetic order is undecided, since the lowest states are too close to rank with confidence.", "An order of the f orbitals strains the crystal by up to 0.5% and shifts atoms by up to 0.02 Å, which is averaged out in the structure that is given.", "The electrons with a U may settle in several states, and this is the lowest that a search found in this cell."]}, "run_times": {"this_property": ["r²SCAN+U single point with electric field gradients (8 atoms, 6×6×6 k-mesh, spin-polarised): 22 s on 4 vCPUs (Intel Xeon).", "r²SCAN+U single point (8 atoms, 6×6×6 k-mesh, spin-polarised): 50 s on 4 vCPUs (Intel Xeon).", "Together these used 4.8 vCPU-minutes."]}}